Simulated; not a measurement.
{"formula": "BaHg2F6", "space_group": "P-31m", "property": "relaxed structure and formation energy", "method": {"name": "r²SCAN", "program": "our DFT code", "known_error": "On oxides and halides in our tests, it missed measured formation enthalpies by 0.07 eV per atom and volumes by 1% on average. Its competing phases and elements may have used any of our builds. Put on one zero, their energies agreed within 0.13 meV per atom in nine of ten, but about one magnetic run in fifty ended in another state."}, "notes": ["A learned potential took the relaxation's first steps, and DFT finished it. No distortion of lower symmetry was looked for, except any that an order of spins or orbitals brings, so the crystal may be unstable against one.", "The values with spin–orbit coupling rest on a further run, with no atom moved. All the others leave it out. In our tests on six compounds, our DFT code and VASP differed by 0.01 eV per atom on average in the coupling's effect on the formation energy.", "The hull is built from a list of measured and predicted phases of these elements, in the same method. Most of those were relaxed by a learned potential and then loosely by DFT, which in a few left the potential's cell as it was.", "The formation energy is relative to bcc Ba, solid Hg and F₂ molecules.", "Our list of phases has no other structure of this formula, so none was compared.", "The gap of a halide in r²SCAN is typically 25 to 35% too narrow, by our tests.", "With spin–orbit coupling a gap in r²SCAN is usually too narrow, so it needn't be nearer the real one than the gap without."], "structure": {"cell": {"a": 6.069, "c": 5.43}, "sites": [["Ba", "1a", 0, 0, 0], ["Hg", "2d", "1/3", "2/3", 0.5], ["F", "6k", 0.3507, 0, 0.2789]], "relaxed_in": "r²SCAN", "before_relaxation": {"source": "a calculated one from the Alexandria database", "space_group": "P-31m", "cell": {"a": 6.155, "c": 5.524}, "sites": [["Ba", "1a", 0, 0, 0], ["Hg", "2d", "1/3", "2/3", 0.5], ["F", "6k", 0.3502, 0, 0.2778]]}}, "values": {"formation_energy_eV_per_atom": -2.399, "energy_above_hull_meV_per_atom": 75, "cohesive_energy_eV_per_atom": 3.31, "band_gap_eV": 2.8, "gap_is_direct": false, "least_direct_gap_eV": 3.05, "density_g_per_cm3": 6.26, "volume_Å3_per_atom": 19.24, "magnetic_order": "none", "formation_energy_with_spin_orbit_eV_per_atom": -2.385, "band_gap_with_spin_orbit_eV": 2.69, "least_direct_gap_with_spin_orbit_eV": 2.87, "dimensions_of_bonding": 3, "is_polar": false, "nearest_neighbours_Å": {"Hg–F": 2.31, "Ba–F": 2.61}, "neighbours": {"Ba": "6 F at 2.61 Å [BaF₆ octahedron]", "Hg": "6 F at 2.31 Å [HgF₆ octahedron, angles 81 to 95°]", "F": "2 Hg at 2.31 Å (99° apart) and 1 Ba at 2.61 Å"}, "shortest_distances_of_other_pairs_Å": {"Hg–Hg": 3.5}, "lowest_mixture_of_other_formulas": [{"formula": "HgF2", "space_group": "Fm-3m", "share_of_atoms": 0.5, "formation_energy_eV_per_atom": -1.614, "structure_is_from": "the Materials Project"}, {"formula": "Ba2HgF6", "space_group": "P-3", "share_of_atoms": 0.5, "formation_energy_eV_per_atom": -3.334, "structure_is_from": "our own calculations"}], "energy_above_that_mixture_meV_per_atom": 75}, "notes_on_the_results": {"notes": ["Through its 6 F, Ba shares corners with 12 Hg. Through its 6 F, Hg shares edges with 3 Hg, and corners with 6 Ba.", "The relaxed crystal is itself among the listed phases, one from Alexandria.", "No moments survive from a start with parallel spins.", "The band gap is indirect, from a point near k = (0.67, −0.33, 0.12) to Γ. The least direct gap lies at Γ. Here k is in the reciprocal axes of the conventional cell."]}, "run_times": {"relaxation_and_ground_state": ["The learned potential PET-MAD, first guess at the structure, which DFT may not use (9 atoms): 11 s on 4 vCPUs (AMD EPYC).", "Our DFT code, r²SCAN single point, 3 runs (9 atoms): from 5 s (252 k-points) to 7 s (4×4×4 k-mesh, spin-polarised) on 4 vCPUs, summing to 18 s.", "Our DFT code, r²SCAN relaxation (9 atoms, 4×4×4 k-mesh, 6 steps): 11 s on 4 vCPUs (Intel Xeon).", "Our DFT code, r²SCAN single point with band energies, 3 runs (9 atoms, 80 k-points): from 5 s (bands at 15 k-points) to 7 s (bands at 67 k-points) on 4 vCPUs (AMD EPYC), summing to 17 s.", "Our DFT code, r²SCAN+SOC single point with band energies (9 atoms, 4×4×4 k-mesh, bands at 12 k-points): 15 s on 4 vCPUs (Intel Xeon).", "Our DFT code, r²SCAN+SOC single point with band energies (9 atoms, 4×4×4 k-mesh, with a search for the band edges over many further k-points): 8 s on 16 vCPUs (Intel Xeon).", "Together these used 6.9 vCPU-minutes."]}}